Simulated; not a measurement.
{"formula": "AgInGa4Te8", "space_group": "C2", "property": "large polarons", "method": {"name": "r²SCAN+rVV10, by Fröhlich's model and Feynman's solution of it, from the band masses, the Born charges and the vibrations at Γ, with the response to a field in r²SCAN", "program": "dft", "known_error": "In our tests on six simple semiconductors and halides, the electrons' coupling lay within 20% of the value that follows from measurements in five (listed by Devreese, arXiv:cond-mat/0004497) and was half of it in CuCl (whose measured phonon we took from memory), and holes, edges of d or f bands and compounds of Pb, Bi or Po weren't tested."}, "notes": ["Spin–orbit coupling is left out. Where an edge is made of the levels of In or Te, other than s levels, it can change that carrier's mass severalfold, and the other values change with the mass.", "Masses are in electron masses, at the polar phonons' energy from each band edge, and α is the Fröhlich coupling. The model leaves out short-range forces, which can trap a carrier whatever its α.", "Here k is in the reciprocal vectors of the cell that is given.", "The remaining notes are on the crystal's structure and ground state.", "r²SCAN+rVV10 puts Cu's and Ag's filled d levels too high, so such a compound's gap is typically 0.6 to 1.1 eV too narrow, and can close.", "With spin–orbit coupling a gap in r²SCAN+rVV10 is usually too narrow, so it needn't be nearer the real one than the gap without."], "caution": "Some of these results are doubtful; see the notes after them.", "structure": {"cell": {"a": 8.652, "b": 11.828, "c": 8.65, "beta": 90.25}, "sites": [["Ag", "2a", 0, 0, 0], ["In", "2b", 0, 0.5052, 0.5], ["Ga", "2a", 0, 0.5145, 0], ["Ga", "2b", 0, 0.99, 0.5], ["Ga", "4c", 0.2379, 0.7528, 0.2463], ["Te", "4c", 0.0079, 0.366, 0.2352], ["Te", "4c", 0.0204, 0.8635, 0.7429], ["Te", "4c", 0.2319, 0.1395, 0.4861], ["Te", "4c", 0.2452, 0.6398, 0.9879]], "relaxed_in": "r²SCAN+rVV10", "starting_structure": "a guess, made by putting other elements into another crystal's structure, and relaxing or resizing it with learned potentials"}, "values": {"electron_frohlich_coupling": null, "electron_polaron_binding_meV": null, "electron_polaron_mass_m_e": null, "hole_frohlich_coupling": 0.398, "hole_polaron_binding_meV": 8.0, "hole_polaron_mass_m_e": 0.42, "mean_longitudinal_polar_phonon_meV": 20}, "ground_state": {"method": "r²SCAN+rVV10", "program": "dft", "energy_above_hull_meV_per_atom": 0, "magnetic_order": "none"}, "notes_on_the_results": {"notes": ["ε∞ is 9.65 and ε₀ is 12.5, and 1/ε∞ − 1/ε₀, as a mean over directions, is 0.0234. The longitudinal polar modes that screen most lie between 8 and 28 meV. One mean stands for them only roughly.", "Electrons, at Γ: the conductivity mass is 0.15, and α uses ⟨√m⟩² = 0.15. Summed over the polar modes, α is 0.25, and with a mean phonon of 20 meV the length √(ħ/2mω) is 35.4 Å. The polaron is bound by 4.9 meV, and its mass is 0.16. None of these numbers for the electrons counts as a value, since in r²SCAN+rVV10 another valley at the zone-boundary point k = (0, 1, 0), or a flat stretch of the band, lies within 0.05 eV of their edge, and the model leaves that out.", "Holes, at Γ: the conductivity mass is 0.39, and α uses ⟨√m⟩² = 0.40. Summed over the polar modes, α is 0.40, and with a mean phonon of 20 meV the length √(ħ/2mω) is 21.9 Å. The polaron is bound by 8.0 meV, and its mass is 0.42. With the band's anisotropy, the coupling adds to the polaron's mass, to first order, as α = 0.49 would in a round band. By direction and band, the masses run from about 0.13 to 1.5 or more, so one mass stands for them only roughly.", "Each band within 0.12 eV of an edge is calculated out to 0.4 Å⁻¹ from it, and interpolated smoothly between the calculated directions. The conductivity mass is from the carriers' mean squared speed in those bands, by Boltzmann's weights. Their kT is set to two fifths of the phonons' energy, so that a parabolic band's current would be carried at that energy.", "For the coupling and the range of masses, a band is taken as a parabola in each direction, which understates α and the polaron's mass where it flattens further out. Where it doesn't reach the phonons' energy, the parabola is fitted where it comes nearest to that, and is rough. In the coupling, a split-off band counts by its Boltzmann factor at 300 K, or is left out if it's over 0.04 eV away and flat in some direction. A polaron's mass is the conductivity mass times the factor that Feynman's whole solution gives for the ellipsoid that best fits its band.", "With so narrow a calculated gap, ε∞ and a light band's mass can be far off, and the polarons' values with them."]}, "run_times": {"this_property": ["r²SCAN+rVV10 finite-difference Γ-point phonons with their ground state (14 atoms, 96 k-points): 6.6 min on 16 vCPUs (AMD EPYC).", "r²SCAN DFPT permittivity and Born charges with their ground state (14 atoms, 96 k-points, further k-points of its own for the field's response): 12 min on 16 vCPUs (Intel Xeon).", "r²SCAN+rVV10 single point with band energies, 4 runs (14 atoms, 63 k-points): from 19 s (bands at 5 k-points) to 52 s (bands at 105 k-points) on 16 vCPUs (Intel Xeon), summing to 2.0 min.", "Together these used 5.6 vCPU-hours."]}}